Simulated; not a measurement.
{"material": "amorphous SiO₂/largely crystalline HfO₂ with an oxide layer of 50% Ca and 50% Sn", "family": "dipole layers between amorphous silica and largely crystalline hafnia", "design": {"dopant": "Sn", "codopant": "Ca", "share": 50}, "added_cations_1e14_per_cm2": {"Ca": 3.63, "Sn": 3.63}, "method": "Learned potentials made this structure. NEP89 quenched the two films, and PET-MAD relaxed them, and then, with every mass set to 25 u, melted the middle of the stack at 5000 K, held it at 3200 K for 4.5 ps, cooled it to 1400 K in 9 ps and then to 100 K, and relaxed it. r²SCAN at 500 eV (PAW, Γ point, dipole correction) then relaxed it for up to 12 steps, towards 0.12 eV/Å. Atoms tagged 0 stayed where the potentials put them, and those tagged 2 moved as one body. The undoped stacks' and crystalline oxides' values were calculated beforehand in the DFT code, with the same PAW files. A threshold shift is the vacuum step of a blank, which is the same stack with a layer of HfO₂, less this stack's.", "check_against_measurements": "This method missed its check: for six elements, differences between mean shifts were 0.32 V off, where 0.25 was allowed and predicting no change gives 0.44. That supports a large change's direction, and not its size. The other quantities are unchecked. No measured shift was compared for Ca. No measured shift was compared for Sn.", "limits": "There is no silicon channel, gate metal or fixed charge, and the layer was put at the interface by hand. The potentials have no explicit long-range electrostatics. PET-MAD's energies favour large dipoles more than r²SCAN's do, so it probably exaggerates differences between layers. The slab's free faces can set its gap. The melt's height is fixed by an assumed volume for each oxide, which the added thickness mostly repeats.", "note": "This is one small glass. Its step scatters from glass to glass by 0.6 to 1.2 V, depending on the layer, so only the mean of many is a prediction. A state's shares are as the DFT code divides it among the atoms, and another division would give other shares.", "zero_of_the_shifts": "The blank only adds HfO₂ to HfO₂, which should shift nothing, yet its vacuum step lies 0.26 ± 0.05 V from that of the stack with no layer, for an unknown cause. So the zero of these shifts is unsure by about that much, and those from the blank were mostly more negative than the measured ones.", "threshold_shift_of_all_cells_V": {"mean": -0.522, "standard_error": 0.074, "cells": 123, "mean_from_the_stack_with_no_layer": -0.273}, "r2SCAN": {"vacuum_step_hafnia_less_silica_eV": -0.916, "slab_gap_eV": 3.197, "highest_filled_state_shares": {"Si": 0.0, "O": 0.96, "Hf": 0.02, "Ca": 0.02, "Sn": 0.01}, "lowest_empty_state_shares": {"Si": 0.02, "O": 0.57, "Hf": 0.07, "Ca": 0.03, "Sn": 0.31}, "threshold_shift_V": -0.489, "largest_force_left_eV_per_angstrom": 0.088, "dopants": {"Ca": {"effective_coordination_number": 4.45, "oxygen_bond_angstrom": 2.342, "share_of_its_oxygens_on_Si": 0.29, "share_of_its_oxygens_on_Hf": 0.65}, "Sn": {"effective_coordination_number": 4.58, "oxygen_bond_angstrom": 1.993, "share_of_its_oxygens_on_Si": 0.35, "share_of_its_oxygens_on_Hf": 0.47}}, "Si_O_Si_bridges": 44, "oxygens_on_one_Si": 8, "O_O_bonds": 0}, "structure_from_the_learned_potentials": {"cell_angstrom": [10.5, 10.5, 29.0], "elements": "Si O Si O O Si Si O Si O O O O Si O Si O O O O Si O Si O O Si Si Si O O O O Si O O Si O O O Si O O O Si O Si O O O O O O O Si Si O O O O O O O Si Si Si O Si O O Si O O O Hf O O O Hf Hf O Hf O O O O O O O O O O Hf O O O Hf O O O Hf O O O O O Hf O O O Hf O Hf O Hf Hf O Hf O O O O O Hf Hf O Hf Hf O O O Hf O Hf Hf O O Hf O O O Hf O Hf Hf O O O Ca Sn Ca Sn Sn O Sn O O O Ca O Ca O O O O", "tags": "00001100011011111111101000011110101011010100110101001100111000000000110012211121221212212221111111212211222122122122121112221111221221122122211111111111111111111111", "positions_angstrom": [[4.75, 7.036, 8.685], [2.42, 5.132, 5.939], [0.911, 1.338, 6.204], [9.968, 1.146, 5.435], [8.195, 1.063, 12.473], [7.159, 5.502, 9.376], [4.015, 5.354, 6.316], [6.361, 6.863, 8.895], [9.177, 10.267, 5.868], [10.166, 8.26, 9.745], [5.924, 0.058, 11.93], [8.077, 5.046, 8.037], [9.8, 5.288, 12.489], [4.484, 0.844, 11.937], [6.04, 4.398, 9.934], [10.454, 8.456, 13.095], [3.363, 4.438, 10.114], [9.113, 7.69, 12.542], [4.51, 0.252, 9.246], [2.124, 8.995, 9.324], [1.9, 4.709, 9.463], [4.184, 5.686, 7.925], [3.607, 9.458, 9.871], [8.884, 2.545, 8.149], [4.571, 6.675, 5.528], [6.017, 2.934, 6.291], [1.333, 4.062, 6.532], [7.346, 0.431, 11.246], [1.358, 7.745, 13.366], [7.247, 6.172, 13.192], [3.436, 10.16, 11.4], [9.097, 10.41, 7.508], [0.389, 4.138, 12.077], [2.568, 8.235, 5.548], [4.598, 2.281, 11.143], [8.727, 3.839, 7.176], [0.106, 9.641, 11.961], [6.967, 1.263, 9.871], [7.56, 3.459, 6.087], [8.52, 6.202, 12.188], [10.188, 4.301, 6.539], [7.222, 7.562, 16.118], [1.618, 2.688, 5.698], [0.97, 7.788, 8.9], [1.559, 6.311, 9.164], [9.742, 9.601, 10.586], [4.386, 8.223, 7.624], [7.581, 3.432, 13.264], [6.209, 0.022, 7.543], [9.916, 0.564, 9.87], [0.701, 8.116, 7.366], [10.209, 9.089, 5.347], [0.754, 4.227, 10.477], [4.722, 3.932, 10.854], [6.171, 10.5, 5.913], [0.667, 1.459, 7.803], [8.094, 5.938, 10.627], [4.812, 4.642, 12.273], [4.307, 7.935, 10.016], [5.818, 1.536, 5.452], [7.659, 10.104, 5.338], [1.819, 3.884, 8.054], [4.148, 8.184, 6.002], [5.887, 1.155, 8.653], [1.2, 8.951, 6.062], [4.926, 4.071, 5.899], [9.696, 1.158, 8.394], [5.078, 9.391, 5.412], [5.395, 3.4, 15.129], [8.814, 2.409, 13.216], [1.77, 10.483, 6.073], [5.759, 2.565, 7.862], [6.574, 0.727, 20.026], [4.262, 2.497, 23.238], [0.262, 9.501, 21.65], [6.524, 5.923, 17.969], [9.408, 0.816, 19.369], [5.508, 2.451, 19.546], [6.928, 7.747, 22.135], [9.303, 9.207, 17.451], [4.265, 5.996, 23.237], [3.119, 0.748, 23.66], [4.808, 5.924, 14.773], [5.561, 7.746, 23.608], [4.938, 8.704, 14.953], [0.264, 5.999, 21.65], [5.512, 9.5, 21.651], [9.08, 5.959, 17.979], [0.309, 4.247, 23.605], [8.038, 2.497, 21.846], [8.04, 5.998, 21.845], [2.457, 4.445, 18.066], [3.874, 6.288, 17.594], [6.64, 7.648, 19.952], [1.329, 6.111, 18.076], [5.23, 5.993, 19.505], [1.424, 4.313, 19.898], [1.4, 0.75, 20.005], [8.368, 4.248, 23.658], [10.439, 6.059, 19.558], [5.51, 2.499, 21.651], [3.12, 7.748, 23.659], [9.364, 4.175, 19.825], [1.371, 7.751, 20.017], [0.259, 2.496, 21.647], [9.514, 2.496, 23.234], [3.118, 4.248, 23.662], [4.096, 7.674, 19.767], [5.56, 4.246, 23.607], [9.516, 9.496, 23.238], [9.48, 2.19, 14.705], [9.513, 5.996, 23.235], [0.312, 0.748, 23.607], [7.973, 4.276, 18.374], [1.677, 4.248, 22.134], [2.79, 9.498, 21.848], [2.592, 7.803, 18.323], [5.512, 5.997, 21.65], [6.6, 9.334, 18.052], [6.861, 0.508, 15.456], [1.651, 2.502, 18.092], [8.37, 0.749, 23.662], [4.264, 9.498, 23.236], [6.927, 0.748, 22.136], [1.303, 9.518, 18.134], [10.4, 9.597, 19.595], [5.295, 9.514, 19.499], [6.656, 4.297, 20.023], [2.787, 2.498, 21.849], [2.791, 5.996, 21.848], [0.109, 2.457, 19.516], [5.56, 0.749, 23.609], [1.677, 0.747, 22.133], [5.274, 7.206, 16.132], [1.676, 4.129, 16.108], [8.039, 9.498, 21.854], [1.679, 7.748, 22.133], [4.182, 4.123, 19.137], [8.37, 7.745, 23.661], [0.311, 7.749, 23.606], [6.926, 4.248, 22.133], [3.802, 1.33, 16.529], [7.855, 7.697, 18.126], [2.7, 0.64, 17.991], [9.857, 9.138, 14.492], [9.54, 2.917, 17.569], [10.028, 2.769, 12.212], [3.065, 9.236, 13.968], [6.076, 4.657, 13.772], [7.85, 0.714, 17.578], [0.374, 9.28, 16.213], [0.381, 2.609, 16.061], [1.635, 4.249, 13.032], [5.213, 1.478, 15.19], [4.138, 0.972, 19.367], [4.1, 0.944, 13.526], [8.122, 9.569, 10.835], [2.329, 5.705, 14.4], [3.856, 9.378, 17.961], [7.29, 9.056, 14.402], [6.732, 2.68, 17.984], [2.011, 8.156, 16.075], [1.056, 0.706, 16.201], [9.329, 7.846, 19.678]]}, "structure_after_r2SCAN": {"cell_angstrom": [10.5, 10.5, 29.0], "elements": "Si O Si O O Si Si O Si O O O O Si O Si O O O O Si O Si O O Si Si Si O O O O Si O O Si O O O Si O O O Si O Si O O O O O O O Si Si O O O O O O O Si Si Si O Si O O Si O O O Hf O O O Hf Hf O Hf O O O O O O O O O O Hf O O O Hf O O O Hf O O O O O Hf O O O Hf O Hf O Hf Hf O Hf O O O O O Hf Hf O Hf Hf O O O Hf O Hf Hf O O Hf O O O Hf O Hf Hf O O O Ca Sn Ca Sn Sn O Sn O O O Ca O Ca O O O O", "tags": "00001100011011111111101000011110101011010100110101001100111000000000110012211121221212212221111111212211222122122122121112221111221221122122211111111111111111111111", "positions_angstrom": [[4.75, 7.036, 8.685], [2.42, 5.132, 5.939], [0.911, 1.338, 6.204], [9.968, 1.146, 5.435], [8.08, 0.924, 12.497], [7.143, 5.484, 9.345], [4.015, 5.354, 6.316], [6.361, 6.863, 8.895], [9.177, 10.267, 5.868], [10.132, 8.244, 9.684], [5.832, 0.028, 11.845], [8.077, 5.046, 8.037], [9.787, 5.141, 12.516], [4.423, 0.882, 11.838], [5.983, 4.425, 9.902], [10.455, 8.385, 12.946], [3.295, 4.441, 10.07], [9.215, 7.579, 12.286], [4.505, 0.238, 9.224], [2.113, 8.988, 9.304], [1.843, 4.715, 9.439], [4.184, 5.686, 7.925], [3.591, 9.455, 9.844], [8.884, 2.545, 8.149], [4.571, 6.675, 5.528], [6.017, 2.934, 6.291], [1.333, 4.062, 6.532], [7.282, 0.365, 11.197], [1.358, 7.661, 13.182], [7.309, 6.151, 13.104], [3.368, 10.187, 11.344], [9.097, 10.41, 7.508], [0.248, 3.933, 11.953], [2.568, 8.235, 5.548], [4.586, 2.283, 10.993], [8.727, 3.839, 7.176], [0.124, 9.616, 11.863], [6.974, 1.249, 9.853], [7.56, 3.459, 6.087], [8.573, 6.111, 12.103], [10.188, 4.301, 6.539], [7.09, 7.858, 15.765], [1.618, 2.688, 5.698], [0.97, 7.788, 8.9], [1.547, 6.314, 9.163], [9.701, 9.569, 10.535], [4.386, 8.223, 7.624], [7.254, 3.345, 12.795], [6.209, 0.022, 7.543], [9.874, 0.545, 9.859], [0.701, 8.116, 7.366], [10.209, 9.089, 5.347], [0.668, 4.227, 10.402], [4.659, 3.927, 10.767], [6.171, 10.5, 5.913], [0.667, 1.459, 7.803], [8.137, 5.821, 10.564], [4.612, 4.649, 12.192], [4.289, 7.929, 10.012], [5.818, 1.536, 5.452], [7.659, 10.104, 5.338], [1.819, 3.884, 8.054], [4.148, 8.184, 6.002], [5.887, 1.155, 8.653], [1.2, 8.951, 6.062], [4.926, 4.071, 5.899], [9.696, 1.158, 8.394], [5.078, 9.391, 5.412], [5.397, 3.641, 15.025], [8.566, 2.434, 12.975], [1.77, 10.483, 6.073], [5.759, 2.565, 7.862], [6.334, 1.108, 19.618], [3.992, 2.882, 22.846], [-0.008, 9.886, 21.258], [6.259, 6.292, 17.565], [9.171, 1.204, 19.027], [5.243, 2.841, 19.162], [6.658, 8.132, 21.743], [9.063, 9.607, 17.117], [3.994, 6.381, 22.845], [2.849, 1.133, 23.268], [4.734, 6.102, 14.415], [5.291, 8.131, 23.215], [4.79, 8.902, 14.693], [-0.006, 6.384, 21.257], [5.242, 9.885, 21.259], [8.833, 6.333, 17.621], [0.039, 4.632, 23.212], [7.768, 2.882, 21.454], [7.77, 6.382, 21.452], [2.218, 4.841, 17.677], [3.638, 6.637, 17.201], [6.395, 7.998, 19.566], [1.082, 6.496, 17.679], [4.979, 6.366, 19.13], [1.164, 4.697, 19.502], [1.161, 1.16, 19.619], [8.098, 4.632, 23.265], [10.202, 6.439, 19.17], [5.239, 2.883, 21.259], [2.85, 8.133, 23.267], [9.095, 4.55, 19.459], [1.122, 8.135, 19.619], [-0.011, 2.881, 21.255], [9.244, 2.881, 22.842], [2.848, 4.633, 23.27], [3.854, 8.044, 19.36], [5.29, 4.631, 23.215], [9.246, 9.881, 22.846], [9.219, 2.529, 14.459], [9.243, 6.381, 22.843], [0.042, 1.133, 23.214], [7.735, 4.646, 17.988], [1.407, 4.632, 21.742], [2.52, 9.883, 21.455], [2.361, 8.19, 17.911], [5.242, 6.382, 21.258], [6.345, 9.685, 17.674], [6.673, 0.81, 15.224], [1.363, 2.895, 17.693], [8.1, 1.134, 23.27], [3.994, 9.883, 22.844], [6.657, 1.132, 21.744], [1.045, 9.914, 17.804], [10.133, 9.966, 19.231], [5.046, 9.9, 19.119], [6.4, 4.685, 19.63], [2.517, 2.883, 21.457], [2.521, 6.381, 21.455], [-0.162, 2.861, 19.133], [5.29, 1.134, 23.217], [1.406, 1.132, 21.74], [5.161, 7.362, 15.798], [1.517, 4.488, 15.722], [7.769, 9.883, 21.462], [1.409, 8.132, 21.741], [3.928, 4.497, 18.755], [8.1, 8.13, 23.269], [0.041, 8.134, 23.214], [6.656, 4.632, 21.741], [3.582, 1.841, 16.341], [7.63, 8.078, 17.766], [2.431, 1.036, 17.749], [9.748, 9.108, 14.254], [9.322, 3.32, 17.187], [9.724, 2.684, 11.868], [2.879, 9.369, 13.81], [6.016, 4.746, 13.56], [7.618, 1.083, 17.311], [0.162, 9.669, 15.914], [0.211, 2.978, 15.7], [1.47, 3.796, 12.938], [5.015, 1.751, 15.052], [3.878, 1.355, 19.099], [4.005, 1.109, 13.389], [8.076, 9.515, 10.792], [2.437, 5.546, 13.811], [3.589, 9.823, 17.644], [7.076, 9.416, 14.159], [6.497, 3.044, 17.624], [1.847, 8.634, 15.798], [0.843, 1.068, 15.803], [9.079, 8.221, 19.318]]}, "run_times": ["melt and quench of 2 cells with the learned potential PET-MAD, 64 runs (164 atoms): 2,916 to 5,098 s each on 4 vCPUs (AMD EPYC, Intel Xeon).", "r²SCAN relaxation, 128 runs (164 atoms): 119 to 1,020 s each on 16 vCPUs (AMD EPYC, Intel Xeon).", "HSE06 single point, 2 runs (164 atoms): 821 to 843 s each on 16 vCPUs (Intel Xeon)."]}